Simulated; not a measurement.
{"formula": "Nb8Mn", "space_group": "I4/mmm", "property": "electron–phonon coupling and superconductivity", "method": {"name": "An attempt at harmonic phonons and their coupling to the electrons by linear response in r²SCAN, without spin–orbit coupling, and then at the isotropic Eliashberg equations, with an assumed μ* of 0.13, the conventional value (arXiv:cond-mat/9604124), which we take at the phonons' root mean square energy", "program": "dft", "known_error": "In our tests on 39 superconductors it gave 0.3 to 5.5 times the measured transition temperature, and typically 1.3 times, on 20 its λ was typically 1.5 times the value inferred from experiment, and a few metals that hardly superconduct, or don't, got transitions of up to 12 K."}, "notes": ["Spin fluctuations are left out, and if they are strong here they would lower the transition, or remove it.", "The remaining notes are on the crystal's structure and ground state.", "r²SCAN can give a metal moments that are too large, or that the real one lacks, and can choose the wrong order."], "caution": "Some of these results are doubtful; see the notes after them.", "structure": {"cell": {"a": 9.755, "c": 3.317}, "sites": [["Nb", "8h", 0.3352, 0.3352, 0], ["Nb", "8i", 0.3293, 0, 0], ["Mn", "2a", 0, 0, 0]], "relaxed_in": "r²SCAN", "starting_structure": "a calculated one from the Alexandria database"}, "values": {"electron_phonon_coupling_lambda": null, "superconducting_temperature_K": null}, "ground_state": {"method": "r²SCAN", "program": "dft", "energy_above_hull_meV_per_atom": 26, "magnetic_order": "ferromagnetic"}, "notes_on_the_results": {"notes": ["No value is given. The ground state has moments, which a run in PBEsol didn't keep, and this calculation is of the crystal without them.", "The run's numbers follow all the same. They may be far off.", "The DFT code relaxed the crystal again in r²SCAN, where its volume is 2.0% smaller and its cell's proportions change by 3%. Linear response gave its harmonic phonons and their coupling to the electrons, on a mesh that stands for a supercell 17 Å wide. The electrons' smearing of 0.4 eV, with which the phonons were calculated, can hide a weak charge-density wave. For the sums over the Fermi surface, the phonons and their coupling were interpolated onto a much denser mesh.", "Coupling: λ = 1.01, with 1.11 states per eV per atom at r²SCAN's Fermi level. The phonons that couple have a logarithmic mean of 13.1 meV and a root mean square of 17.4 meV, so λ⟨ω²⟩ = 304 meV². That product goes inversely as the mass of the atoms that move, so it weighs light atoms most, and compares the strength of scattering only between crystals of like masses. The highest phonon is 30.2 meV.", "Phonons under 17.0 meV give half of λ. By wavevector, the 42% of the zone that couples most strongly gives half. The three lowest of the 27 branches give 31%. By the atoms that move, Nb gives 0.92 and Mn gives 0.08.", "Transition: the isotropic Eliashberg equations give 9.1 K with an assumed repulsion of μ* = 0.13 at the phonons' root mean square energy, 11.1 K with 0.10 and 7.3 K with 0.16. McMillan's formula gives 9.2 K, and Allen and Dynes's 9.7 K.", "The anisotropic equations, which let the gap vary over the Fermi surface as it can in a clean crystal, and follow the density of states away from the Fermi level, give 9.3 K. At a quarter of that temperature, the middle 90% of the states at the Fermi level have gaps of 1.21 to 1.76 meV, a spread of 36% of their mean.", "The coupling makes the electrons 1 + λ = 2.01 times as heavy, and with that their heat capacity over the temperature is γ = 47.20 mJ/(mol K²) per formula unit. The bands alone give a plasma energy of E = 6.1 eV and a Fermi speed of v = 0.47 × 10⁶ m/s, in the mean over directions. Without defects, the London penetration depth is then ħc√(1 + λ)/E = 46 nm. Mitrović's fit gives a superconducting gap of Δ = 1.52 meV for the isotropic transition, and so a coherence length of ħv/(πΔ(1 + λ)) = 32.2 nm.", "With an eighth of the points on the mesh for the Fermi surface, λ comes out within 1%, and the transition 0.1 K lower. The full mesh's density of states is within 3% of the converged one. The phonons' own mesh wasn't refined."]}, "run_times": {"this_property": ["r²SCAN single point, 2 runs (9 atoms): 6 s (81 k-points) and 19 s (648 k-points) on 4 vCPUs (Intel Xeon).", "r²SCAN relaxation (9 atoms, 375 k-points, 6 steps): 13 s on 16 vCPUs (Intel Xeon).", "r²SCAN DFPT electron–phonon coupling with its ground state, Boltzmann resistivity and Eliashberg equations (9 atoms, 192 k-points, 24-point q-mesh, 3,000-point fine k- and q-mesh): 13 min on 60 vCPUs (Intel Xeon).", "Together these used 13 vCPU-hours."]}}